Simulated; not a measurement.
{"formula": "Ca2(Se2O5)(SeO3)", "space_group": "P-1", "property": "point defect", "of": {"defect": "interstitial Ca"}, "method": {"name": "r²SCAN supercell at one k-point, searched from several starting structures in PBEsol, relaxed in VASP, given its energies by single points in our DFT code, corrected for its size, and set against HSE06's band edges", "program": "VASP 6.6.1 for the supercells' structures, with our DFT code for their energies, our DFT code for the band edges and the permittivity, and pydefect 0.10.1 for the correction", "known_error": "This sort of defect wasn't checked systematically, but donors' levels deeper than 0.1 eV were 0.4 eV from measured ones on average, and anion vacancies' 0.6 eV; formation energies were 0.5 eV off for Schottky and Frenkel pairs, nearly all in halides, and a like calculation of neutral oxygen vacancies was 0.8 eV off. All those tests but the oxygen vacancies' had VASP's energies for the supercells, and not our DFT code's. The cells weren't relaxed again in our DFT code, which would usually change the energies only slightly. A capture's relaxation and emission peak are more sensitive to that."}, "notes": ["Charges from +2 to −2 were calculated, in a supercell of 78 atoms whose images lie 10.5 Å apart. There, at one mean-value k-point, away from Γ, VASP relaxed eleven defect structures with PBEsol, and then, with r²SCAN, the best at each charge that the defect held. A relaxation stops, often at its first step in the second functional, once it is predicted to gain under 4 meV more in the first or 8 meV in the second, and that gain is counted. One that runs out of steps may have up to 50 meV left. The size correction (after Kumagai and Oba) uses a static permittivity of 6.0 to 11.7 by axis.", "Only its likeliest places were calculated, so a lower one may have been missed. Only the nearest neighbours are listed, so longer bonds may be left out. HSE06 often makes so wide a gap too narrow, by a few tenths of an eV or, in the widest, by over 2 eV, so levels may lie further from one edge or both than is given, and one just inside the true gap may be missed. The edges' error also passes into the formation energies of charged states, and of those with a shallow or localised carrier.", "The remaining notes are on the crystal's structure and ground state.", "The gap in r²SCAN is typically 20 to 30% too narrow, by our tests."], "caution": "Some of these results are doubtful; see the notes after them.", "structure": {"cell": {"a": 5.521, "b": 8.255, "c": 8.725, "alpha": 92.8, "beta": 95.91, "gamma": 97.33}, "sites": [["Ca", "2i", 0.2079, 0.3392, 0.0381], ["Ca", "2i", 0.258, 0.5442, 0.6525], ["Se", "2i", 0.225, 0.1774, 0.4207], ["Se", "2i", 0.2734, 0.9435, 0.8177], ["Se", "2i", 0.3242, 0.6899, 0.2396], ["O", "2i", 0.0054, 0.0222, 0.3112], ["O", "2i", 0.0484, 0.3147, 0.4782], ["O", "2i", 0.0484, 0.5733, 0.1788], ["O", "2i", 0.1819, 0.7547, 0.8702], ["O", "2i", 0.2486, 0.0731, 0.9628], ["O", "2i", 0.3674, 0.2668, 0.2798], ["O", "2i", 0.4114, 0.6267, 0.4159], ["O", "2i", 0.4903, 0.4178, 0.86]], "relaxed_in": "r²SCAN", "starting_structure": "a calculated one from the Materials Project"}, "values": {"host_band_gap_eV": 4.92, "stable_charges": [2, 1, 0], "further_charges_may_be_stable": true, "transition_levels": [{"charges": "+2/+1", "above_valence_band_eV": 2.14, "below_conduction_band_eV": 2.79}, {"charges": "+1/0", "above_valence_band_eV": 2.71, "below_conduction_band_eV": 2.21}], "formation_energy_with_fermi_level_at_valence_band_top_eV": {"+2": -1.27, "+1": 0.87, "0": 3.58}, "formation_energy_with_fermi_level_in_mid_gap_eV": 3.33, "growth_for_these_energies": {"favours_the_defect": "most", "chemical_potentials_from_elements_at_0_K_eV": {"Ca": -6.46}, "in_equilibrium_with": ["elemental Se", "solid CaSeO₃ from the Materials Project"]}, "opposite_growth": {"chemical_potentials_from_elements_at_0_K_eV": {"Ca": -6.95}, "in_equilibrium_with": ["O₂ gas at 1000 K and 1 bar", "solid CaSe₂O₅ from the Materials Project"], "adds_to_formation_energy_eV": 0.49}, "unpaired_electrons": {"+2": 0, "+1": 1, "0": 0}, "capture_of_a_carrier": {"charge_before": 0, "captures": "hole", "zero_phonon_line_eV": 2.71, "relaxation_energy_eV": 1.31, "mean_phonon_energy_meV": 47, "huang_rhys_factor": null, "classical_barrier_to_nonradiative_capture_eV": 0.38, "emission_peak_if_radiative_eV": 1.41, "emission_width_at_300_K_eV": 0.69}}, "ground_state": {"method": "r²SCAN", "program": "our DFT code", "energy_above_hull_meV_per_atom": 0, "magnetic_order": "none"}, "notes_on_the_results": {"notes": ["Aligned by the mean electrostatic potential, HSE06's valence-band top lies 0.60 eV below r²SCAN's, and its conduction-band bottom 0.40 eV above r²SCAN's, whose gap is 3.93 eV with the supercell's settings. Unless it is said below, a deep level stays put while those edges move, so its depth changes by that edge's shift.", "The formation energies and levels are from single points in our DFT code with r²SCAN, at the same k-point, on the structures that VASP relaxed: the perfect cell's and the defect's at charges of +2, +1, 0, −1 and −2. The elements' energies are our DFT code's too, as the chemical potentials are. The structures, the spins, the orbitals that decide which states count and the relaxation that follows a capture are VASP's. So are r²SCAN's own gap and band edges above, and the energy by which the perfect crystal traps a carrier, which therefore compares only roughly with the energies here.", "At a charge of +2, it has 6 O at 2.25 to 2.48 Å, and 2 O atoms have moved 0.7 to 0.8 Å off their sites. At a charge of +1, with one unpaired electron and 55% of the atoms' spin on one Se, it has 6 O at 2.28 to 2.56 Å, and 2 O atoms have moved 0.6 to 0.8 Å off their sites. At a charge of 0, it has 6 O at 2.19 to 2.60 Å, and one O atom has moved 1.0 Å away from it. At a charge of −1, with one unpaired electron and 46% of the atoms' spin on one Se, it has 6 O at 2.21 to 2.57 Å, and 2 O atoms have moved 0.8 to 0.9 Å off their sites. At a charge of −2, it has 5 O at 2.24 to 2.42 Å, and 5 O atoms have moved 0.7 to 1.0 Å off their sites.", "From its element at 0 K, whatever else that would form, it costs 6.46 eV less.", "At a charge of 0 the defect can capture a hole from the valence-band top, which frees 2.71 eV. The atoms then move, by 12.9 amu^½ Å in mass-weighted distance, and give 1.31 eV to phonons, so the emission peaks at 1.41 eV. Of that relaxation, 0.31 eV is the correction for the cell's size, mostly for the ions' polarisation beyond it. The motion and its forces are only those within the cell. By the forces that set off that motion, the phonons' mean energy is 47 meV, and so the Huang–Rhys factor is 28. That makes the band 0.59 eV wide at half its height in the cold, and 0.69 eV at 300 K. The two states' parabolas cross 0.38 eV up, which is the classical barrier to capture without light. Any error in HSE06's gap passes into these energies. Stiff modes rule the phonons' mean energy, and far softer ones the atoms' motion, so that Huang–Rhys factor can't be trusted. The hole is taken from its band's edge, though by this method it first traps itself in this crystal, by 0.82 eV, which would lower the zero-phonon line by as much. In our tests in GaN, this method's emission peaks were 0.15 to 0.9 eV too low.", "At a charge of −1 or −2 the defect has more electrons than its kind usually holds. The extra electrons may be trapped on the host's atoms beside it, and no run shows whether they would be lower if trapped far away.", "At a charge of −1, but for the move of the conduction-band bottom to HSE06's, electrons are bound hardly more deeply than in the perfect crystal, if at all, and may lie on the host. So that charge isn't counted. Whether a charge more negative than 0 is stable isn't known, since that turns on an energy that this method can't give.", "These numbers aren't settled, and are only for information. With the Fermi level at the valence-band top, the formation energy came out at 7.29 eV at a charge of −1 and 11.51 eV at −2. Counted from the valence-band top, the runs put the level (0/−1) at 3.71 eV and the level (−1/−2) at 4.22 eV.", "O₂ is taken as no richer than at 1000 K and 1 bar, and all else is at 0 K. With the Fermi level less than 0.64 eV above the valence-band top its energy is below zero, so it would form until it had pushed the Fermi level back."]}, "run_times": {"this_property": ["Our DFT code, r²SCAN single point (26 atoms, 24 k-points): 18 s on 4 vCPUs (AMD EPYC).", "Our DFT code, HSE06 single point with band energies (26 atoms, 18 k-points, bands at 2 k-points): 3.3 min on 16 vCPUs (AMD EPYC).", "Our DFT code, r²SCAN single point with band energies (26 atoms, 64 k-points, bands at 4 k-points): 13 s on 16 vCPUs (AMD EPYC).", "Our DFT code, r²SCAN DFPT Γ-point phonons, permittivity and Born charges with their ground state (26 atoms, 24 k-points, further k-points of its own for the field's response): 90 s on 16 vCPUs (AMD EPYC).", "pydefect, finite-size charge corrections, 15 runs: 2 to 3 s each on 4 vCPUs (AMD EPYC), summing to 36 s.", "Our DFT code, r²SCAN single point, 6 runs (1 k-point): from 28 s (78 atoms) to 3.1 min (79 atoms, spin-polarised, charged cell) on 4 vCPUs (Intel Xeon), summing to 11 min.", "Its runs, timed or not, include those on the perfect crystal, and any on an element, but not those behind its hull of competing phases."]}}